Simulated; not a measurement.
{"material": "amorphous As₁₉S₇₃Te₈", "family": "infrared chalcogenide glasses", "design": {"base": "S", "second": "Te", "second_percent": 8, "third": "As", "third_percent": 19, "fourth": null, "fourth_percent": 0}, "nominal_atomic_percent": {"As": 19.0, "S": 73.0, "Te": 8.0}, "method": "One cell of this glass, which learned potentials quenched from the melt and DFT then relaxed. One cell's values scatter about the glass's. The melts were cooled under a load, which was chosen to bring six trial glasses near their measured densities. So fast a quench leaves more disorder than a real glass has, and the composition may really crystallise or unmix. VASP then calculated the cells in r²SCAN+rVV10 at one k-point, without spin. A cell counts as relaxed if no force is over 0.15 eV/Å. A learned potential proposes how the ions follow a strain or a field, and directions in which it slides are pinned. That can leave one cell's modulus a fifth too high. The moduli are Voigt's averages, an upper bound. Neighbours are counted within 0.4 Å of the sum of their covalent radii but not across four-membered rings, and their means are over the atoms. The mean bond length averages each kind of bond's median. The formation energy is from the elements' crystals and molecules, whose runs had their own cutoff and k-meshes, with no correction. The electrons' responses are plain r²SCAN's. The spectrum is of independent electrons on a finer mesh, with the empty bands raised by HSE06's shift. Tauc's line is fitted where α is 100,000 to 400,000 per cm. The index is at 1550 nm, from that spectrum alone. The index leaves out the defects' absorption, below the Tauc gap or under 0.25 eV in r²SCAN. A nearly gapless cell's index can be a fifth from the others'.", "check_against_measurements": {"summary": "Against measurements on chalcogenide films and glasses, this method's mean error, and its root-mean-square error in a change, were: density 3% low and 4% (32 cases, and 1 with no value); Young's modulus 14% low and 20% (32 cases); index 7% high and 11% (18 cases); dielectric constant κ 4% high and 24% (8 cases, and 2 with no value); Tauc gap 22% low and 29% (27 cases). Over amorphous materials of all sorts, they were 1% high and 2% for 50 bond lengths, and 1% high and 13% for 53 coordination numbers. Between like materials the Tauc gap did no better than predicting no change. There were too few cases to judge dielectric constant κ. No formation energy or thermal conductivity was compared.", "properties": {"density": {"bar": "met", "least_change_taken_as_resolved": "10%"}, "Young's modulus": {"bar": "missed, with an error in a change of 20%, against a bar of 13% and 44% for predicting no change", "least_change_taken_as_resolved": "22%"}, "refractive index": {"bar": "missed, with an error in a change of 11%, against a bar of 3.5% and 22% for predicting no change", "least_change_taken_as_resolved": "13%"}, "mean bond length": {"bar": "missed, with an error in a change of 2.7% among films, against a bar of 2% and 22% for predicting no change", "least_change_taken_as_resolved": "4%"}, "mean coordination number": {"bar": "missed, with an error in a change of 13% (15% among films), against a bar of 10% and 69% for predicting no change", "least_change_taken_as_resolved": "17%"}}, "failed": {"Tauc gap, between like materials": "an error in a change of 29%, against a bar of 9% and 24% for predicting no change"}}, "atoms_in_the_cell": {"As": 20, "S": 75, "Te": 8}, "density_g_per_cm3": 2.875, "youngs_modulus_gpa": 11.389, "mean_coordination": 2.214, "mean_bond_length_angstrom": 2.244, "formation_energy_ev_per_atom": 0.035, "refractive_index": 2.425, "tauc_gap_ev": 1.69, "bulk_modulus_gpa": 10.361, "shear_modulus_gpa": 4.325, "electronic_dielectric_constant": 6.267, "hse06_gap_between_levels_at_gamma_ev": 0.822, "failures": ["It gave no ions' response. The learned potential, which proposes the ions' moves, kept sliding into other minima."], "structure_from_the_learned_potential": {"cubic_cell_side_angstrom": 14.036, "positions_angstrom": {"As": [[0.726, 8.853, 7.857], [2.9, 7.079, 13.91], [9.586, 13.195, 1.004], [6.805, 8.572, 4.972], [9.707, 10.809, 10.671], [9.93, 2.664, 10.698], [8.384, 6.787, 8.055], [6.926, 4.263, 13.692], [11.931, 8.818, 5.481], [3.772, 12.938, 5.821], [0.939, 13.707, 3.85], [13.004, 6.735, 3.319], [12.163, 11.998, 6.855], [6.083, 9.377, 8.68], [6.035, 7.703, 0.925], [2.889, 0.431, 12.459], [12.668, 8.867, 1.032], [7.677, 10.637, 1.264], [6.464, 3.418, 10.422], [4.137, 10.63, 10.9]], "S": [[7.724, 0.1, 10.99], [2.197, 8.257, 12.008], [6.025, 11.58, 3.938], [6.141, 2.221, 6.838], [13.584, 3.752, 9.139], [1.317, 11.47, 12.919], [4.07, 11.19, 4.392], [11.909, 13.057, 4.837], [11.258, 7.411, 2.052], [11.1, 12.642, 10.516], [2.661, 8.11, 6.938], [13.148, 4.555, 2.753], [9.41, 1.223, 3.796], [9.458, 4.518, 3.362], [7.901, 8.46, 3.069], [11.946, 1.206, 8.39], [11.06, 7.605, 10.572], [11.814, 7.595, 7.383], [11.281, 12.019, 13.943], [0.215, 8.233, 12.325], [9.805, 4.437, 1.324], [4.218, 11.713, 0.184], [1.561, 12.734, 5.825], [0.659, 13.661, 9.428], [8.893, 11.071, 8.626], [6.528, 5.81, 2.209], [7.913, 12.483, 13.769], [2.058, 5.219, 13.117], [4.992, 6.667, 13.168], [8.686, 7.936, 6.105], [7.323, 1.423, 9.511], [11.635, 9.546, 10.34], [6.865, 0.579, 5.858], [8.49, 4.419, 10.848], [10.633, 10.591, 5.995], [11.247, 7.056, 12.525], [9.151, 11.656, 2.616], [9.136, 9.187, 0.246], [13.091, 0.673, 4.647], [3.056, 1.47, 0.448], [2.248, 1.496, 4.198], [6.779, 5.229, 5.713], [13.714, 0.392, 7.772], [2.31, 2.252, 11.215], [8.903, 0.596, 5.704], [4.402, 8.579, 10.0], [1.126, 1.974, 1.043], [5.933, 2.624, 12.482], [9.071, 1.12, 12.207], [0.275, 11.667, 9.66], [8.584, 2.963, 0.629], [7.115, 10.84, 5.489], [7.699, 8.152, 9.721], [5.043, 10.252, 13.055], [0.602, 4.23, 4.129], [0.438, 7.694, 1.852], [12.767, 12.152, 1.307], [5.485, 4.221, 1.425], [6.273, 6.013, 7.599], [2.663, 2.29, 7.944], [6.059, 11.294, 9.881], [4.026, 0.529, 4.178], [10.557, 2.9, 4.01], [0.855, 13.456, 12.849], [5.546, 3.644, 5.45], [1.83, 10.691, 8.658], [12.515, 10.56, 2.583], [2.298, 11.115, 0.66], [3.661, 6.466, 4.037], [0.21, 2.711, 13.416], [11.219, 3.443, 12.376], [11.778, 4.628, 8.89], [7.74, 7.944, 13.44], [13.946, 9.84, 5.896], [3.698, 1.955, 9.662]], "Te": [[10.239, 13.313, 8.366], [11.399, 5.3, 6.596], [1.237, 5.471, 9.566], [13.562, 5.856, 12.679], [2.786, 4.689, 7.399], [1.944, 8.097, 4.559], [2.577, 4.72, 2.759], [12.287, 1.301, 12.83]]}}, "structure_relaxed_by_dft": {"cubic_cell_side_angstrom": 14.168, "positions_angstrom": {"As": [[0.611, 9.032, 7.758], [3.144, 7.466, 13.965], [9.673, 13.456, 0.901], [6.79, 8.504, 5.068], [9.951, 10.532, 10.859], [9.914, 2.816, 10.798], [8.512, 6.751, 8.094], [7.0, 4.264, 13.872], [11.924, 8.939, 5.484], [3.762, 13.015, 5.809], [0.895, 13.849, 3.955], [13.177, 6.865, 3.385], [12.264, 12.088, 6.835], [6.525, 9.534, 8.857], [6.189, 7.717, 1.41], [2.831, 0.48, 12.564], [12.715, 8.993, 1.074], [7.779, 10.912, 1.073], [6.482, 3.528, 10.567], [4.64, 11.103, 10.991]], "S": [[7.806, 0.246, 10.996], [2.372, 8.204, 11.909], [5.888, 11.484, 3.919], [6.019, 2.102, 6.761], [13.545, 3.84, 9.091], [1.419, 11.611, 12.891], [3.927, 11.192, 4.471], [12.036, 13.25, 4.87], [11.392, 7.458, 2.089], [11.06, 12.538, 10.691], [2.554, 8.16, 6.972], [13.443, 4.691, 2.836], [9.632, 1.32, 3.921], [9.607, 4.609, 3.352], [7.865, 8.396, 3.117], [11.774, 1.005, 8.658], [11.407, 7.406, 11.06], [11.79, 7.779, 7.434], [11.331, 12.197, 14.038], [0.423, 8.282, 12.399], [9.962, 4.467, 1.315], [4.274, 11.845, 0.182], [1.554, 13.005, 6.008], [0.5, 13.739, 9.539], [9.452, 10.565, 8.687], [6.631, 5.639, 2.365], [8.052, 12.649, 13.725], [1.953, 5.425, 13.785], [5.076, 6.706, 13.359], [8.712, 8.096, 6.244], [7.431, 1.599, 9.547], [11.971, 9.353, 10.739], [6.929, 0.614, 5.69], [8.487, 4.568, 11.063], [10.693, 10.826, 5.822], [11.542, 6.947, 12.998], [9.102, 12.011, 2.551], [9.225, 9.3, 0.305], [13.216, 0.749, 4.732], [2.884, 1.647, 0.36], [2.296, 1.457, 4.167], [6.944, 5.131, 5.823], [13.569, 0.362, 7.967], [2.315, 2.343, 11.326], [8.972, 0.723, 5.784], [4.573, 9.101, 9.978], [0.925, 1.961, 0.93], [6.014, 2.636, 12.597], [9.199, 1.168, 12.276], [0.209, 11.729, 9.782], [8.709, 3.01, 0.641], [7.048, 10.783, 5.435], [7.788, 7.938, 9.898], [5.203, 10.461, 13.172], [0.692, 4.369, 4.308], [0.421, 7.926, 1.928], [12.824, 12.236, 1.274], [5.54, 4.158, 1.462], [6.423, 5.965, 7.683], [2.592, 2.397, 8.072], [6.747, 11.377, 10.152], [3.968, 0.335, 3.992], [10.722, 3.041, 4.089], [0.844, 13.568, 12.971], [5.546, 3.691, 5.527], [1.731, 10.778, 8.727], [12.405, 10.689, 2.567], [2.348, 11.177, 0.511], [3.739, 6.742, 3.812], [0.005, 2.8, 13.497], [11.325, 3.578, 12.377], [11.705, 4.614, 8.673], [7.747, 8.015, 13.864], [13.986, 9.93, 5.741], [3.653, 1.996, 9.764]], "Te": [[10.242, 13.048, 8.458], [11.583, 5.514, 6.461], [0.925, 5.677, 9.448], [14.065, 5.866, 12.673], [2.77, 4.782, 7.57], [1.983, 8.156, 4.508], [2.808, 4.489, 3.199], [12.224, 1.337, 12.8]]}}, "run_times": ["melt and quench on a learned NEP in LAMMPS, and an anneal on PET-MAD-S 1.6, 6 runs (97 to 103 atoms): 1,105 to 1,746 s each on 4 vCPUs (AMD EPYC).", "r²SCAN+rVV10 relaxation in VASP, 6 runs (97 to 103 atoms): 566 to 2,208 s each on 16 vCPUs (AMD EPYC, Intel Xeon).", "r²SCAN response to a field in VASP, 4 runs (97 to 103 atoms): 1,356 to 2,264 s each on 16 vCPUs (AMD EPYC, Intel Xeon).", "r²SCAN+rVV10 force constants in VASP, 3 runs (97 to 103 atoms): 512 to 791 s each on 16 vCPUs (AMD EPYC, Intel Xeon).", "r²SCAN+rVV10 elastic constants in VASP, 6 runs (97 to 103 atoms): 1,028 to 1,335 s each on 16 vCPUs (AMD EPYC).", "HSE06 levels in VASP, 4 runs (97 to 103 atoms): 158 to 235 s each on 16 vCPUs (AMD EPYC, Intel Xeon).", "r²SCAN optical spectrum in VASP, 4 runs (97 to 103 atoms): 563 to 695 s each on 16 vCPUs (AMD EPYC).", "r²SCAN+rVV10 force constants in VASP, with no result: 307 s on 16 vCPUs (AMD EPYC)."]}